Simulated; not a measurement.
{"formula": "Cu5As2", "space_group": "Ibam", "property": "Bader charges", "method": {"name": "r²SCAN, with Bader's analysis of the density", "program": "our DFT code", "known_error": "In our tests on over 100 crystals, our DFT code's and VASP's mean charges of an element differed by 0.01 e in the median, and by about 0.3 e at most, in perchlorates, where our DFT code's match a calculation with all the electrons."}, "notes": ["Sites are numbered by element in the order of the structure's list, and are given only where an element's atoms differ by 0.05 e or more.", "A Bader charge is not an oxidation state: in a salt it's usually smaller, and in an alloy it also counts how the atoms share the space.", "Our own script averages the atoms' charges, and gives any maximum of the density on a bond between two like atoms of a non-metal or metalloid to those atoms.", "Electrons between the atoms, as in an electride, count as an atom's unless the density has a maximum there."], "structure": {"cell": {"a": 5.937, "b": 11.457, "c": 5.531}, "sites": [["Cu", "4a", 0, 0, 0.25], ["Cu", "8g", 0, 0.2303, 0.25], ["Cu", "8j", 0.1909, 0.3961, 0], ["As", "8j", 0.2242, 0.6172, 0]], "relaxed_in": "r²SCAN", "starting_structure": "a measured one from the Crystallography Open Database"}, "values": {"mean_charges_e": {"Cu": 0.2, "As": -0.51}, "charges_of_unlike_sites_e": {"Cu1": 0.17, "Cu2": 0.19, "Cu3": 0.23}, "mean_basin_volumes_Å3": {"Cu": 11.7, "As": 17.8}}, "ground_state": {"method": "r²SCAN", "program": "our DFT code", "energy_above_hull_meV_per_atom": 52, "magnetic_order": "none"}, "run_times": {"this_property": ["Our DFT code, r²SCAN single point with Bader charges (14 atoms, 576 k-points): 35 s on 16 vCPUs (Intel Xeon)."]}}